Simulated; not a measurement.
{"formula": "ScHf5Zn6", "space_group": "Immm", "property": "optical response and colour of a metal", "method": {"name": "r²SCAN", "program": "dft", "known_error": "In our tests on 21 metals, its reflectance near 633 nm missed the measured one by 4 percentage points in the median, but by 19 to 28 in copper, TiN and AuAl₂, and in an earlier test by 38 in VN."}, "notes": ["The spectrum is that of independent particles, without local fields or spin–orbit coupling. The free electrons' damping isn't calculated, but taken as 0.1 eV. The transitions between bands are smeared by 0.1 eV, and their lifetimes, which would smooth peaks and dips, are left out.", "A reflectance is a flat surface's at normal incidence, and the colour is that of its mirror reflection in daylight. They and ε are means over polarisations. The film is free-standing and has that mean ε, and the sunlight is AM1.5G. The sphere is far smaller than the wavelength, and a value for a range is a mean over photon energy.", "The lowest plasmon is taken as the first energy at which ε₁ rises through zero with an ε₂ under 2, or under 5 if that zero is sharp. The strongest peak of energy loss can lie far higher. Over 8 eV ε₁ often grazes zero, so the plasmon can be many eV wide, and another zero could have counted. Its energy hasn't been tested against measurement."], "structure": {"cell": {"a": 4.646, "b": 6.57, "c": 13.937}, "sites": [["Sc", "2a", 0, 0, 0], ["Hf", "2d", 0.5, 0, 0.5], ["Hf", "4i", 0, 0, 0.3351], ["Hf", "4j", 0.5, 0, 0.1689], ["Zn", "4h", 0, 0.2559, 0.5], ["Zn", "8l", 0, 0.2475, 0.166]], "relaxed_in": "r²SCAN", "starting_structure": "a calculated one from the Alexandria database"}, "values": {"unscreened_plasma_energy_of_free_electrons_eV": 2.83, "least_unscreened_plasma_energy_over_polarisations_eV": 2.57, "polarisation_of_plasmon_and_onset": "along a", "lowest_plasmon_eV": 14.9, "interband_onset_eV": null, "reflectance_percent": {"450 nm": 54, "550 nm": 56, "633 nm": 55, "650 nm": 55}, "permittivity_at_633_nm": {"ε1": 4.0, "ε2": 25}, "interband_ε2": {"0.5 eV": 15, "0.75 eV": 23, "1 eV": 30, "1.25 eV": 27, "1.5 eV": 30, "2 eV": 25, "3 eV": 14, "5 eV": 7.3}, "colour_CIELAB": {"L*": 79, "a*": -1, "b*": 1, "C*": 2}, "sunlight_absorbed_by_an_opaque_piece_percent": 45, "daylight_through_a_10_nm_film_percent": 19, "width_of_hyperbolic_range_eV": 0.0, "absorption_of_a_small_sphere_in_water_um2_per_um3": {"400 to 700 nm": 14, "700 to 1350 nm": 3.8}, "mean_interband_ε2_from_800_to_2500_nm": 26}, "ground_state": {"method": "r²SCAN", "program": "dft", "energy_above_hull_meV_per_atom": 22, "magnetic_order": "none"}, "notes_on_the_results": {"notes": ["The free electrons' plasma energy is 2.83 eV (3.0 along a, 2.8 along b and 2.6 along c). The plasmon is given for light polarised along a, where the crystal conducts best. That polarisation's ε₁ first rises through zero at 0.50 eV, but with an ε₂ of 20 that is too damped to count as a plasmon. The lowest zero that is sharp, or has little loss, is the plasmon at 14.90 eV. By axis, the lowest plasmons are: none under 8 eV (a zero at 0.50 eV is too damped) along a, 6.02 eV (a zero at 0.51 eV is too damped) along b and none under 8 eV (a zero at 0.51 eV is too damped) along c.", "Up to 8 eV, the mean ε₂ of the transitions between bands has a local peak of 30 at 1.5 eV. For light polarised along a, the ε₂ of the transitions between bands is already over 1 at 0.3 eV, the lowest energy that is looked at, so no onset is given. A clear window, in which it stays under 1 just above the plasmon, is looked for only where the plasmon lies under 5 eV.", "The absorption of a small sphere of it in water has no strong, clear peak between 0.5 and 5 eV, but rises to 68 μm² per μm³ by 5 eV. The sphere's plasmon needs ε₁ near −3.5 and a small ε₂.", "From 7.56 eV to 7.86 eV, ε₁ is negative for one polarisation and positive for another. But to count as hyperbolic it has to be larger in size than ε₂ in both, and no such range is 0.05 eV wide. Within that stretch it comes nearest at 7.85 eV, where ε is 0.20 + 8.9i along a, −0.14 + 8.0i along b and −0.07 + 9.7i along c."]}, "run_times": {"this_property": ["r²SCAN single point with independent-particle optics (12 atoms, 320 k-points, 160-point k-mesh for the optics, 201 bands, k·p interpolation between the k-points): 2.5 min on 4 vCPUs (AMD EPYC)."]}}